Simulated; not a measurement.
{"formula": "La8FePd2", "space_group": "C2/m", "property": "relaxed structure and formation energy", "method": {"name": "r²SCAN", "program": "dft", "known_error": "On magnetic metals in our tests, it missed measured formation enthalpies by 0.08 eV per atom and volumes by 2% on average. Its competing phases and elements may have used any of our builds. Put on one zero, their energies agreed within 0.13 meV per atom in nine of ten, but about one magnetic run in fifty ended in another state."}, "notes": ["A learned potential took the relaxation's first steps, and DFT finished it. No distortion of lower symmetry was looked for, except any that an order of spins or orbitals brings, so the crystal may be unstable against one.", "The hull is built from a list of measured and predicted phases of these elements, in the same method. Most of those were relaxed by a learned potential and then loosely by DFT, which in a few left the potential's cell as it was.", "In our tests the cohesive energies of 22 transition metals missed by 0.4 eV per atom on average, and a compound carries its elements' errors in proportion.", "The states at the Fermi level are averaged over about 0.1 eV.", "A label such as La1 counts that element's sites, in the structure's order.", "Our list of phases has no other structure of this formula, so none was compared.", "r²SCAN puts the magnetic metals Cr, Fe and Co too low in energy beside many of their compounds, so one that has been made can seem unstable, most of all where that element is among its competing phases. In our tests, the formation energies of CoSb, Co₂P, Zr₂Co, HfCo₂, FeGe, FeSi and Cr₃Si lay about 0.1 to 0.2 eV per atom above measured ones, but those of Pt's alloys with Cr or Fe (CrPt₃, FePt, FePt₃ and Fe₃Pt) lay about as far below.", "r²SCAN can give a metal moments that are too large, or that the real one lacks, and can choose the wrong order."], "structure": {"cell": {"a": 13.152, "b": 7.307, "c": 7.52, "beta": 93.69}, "sites": [["La", "4i", 0.2117, 0, 0.9064], ["La", "4i", 0.3004, 0, 0.4104], ["La", "8j", 0.035, 0.252, 0.2406], ["Fe", "2a", 0, 0, 0], ["Pd", "4i", 0.1099, 0, 0.5555]], "relaxed_in": "r²SCAN", "before_relaxation": {"source": "a calculated one from the Alexandria database", "space_group": "C2/m", "cell": {"a": 13.122, "b": 7.258, "c": 7.496, "beta": 92.07}, "sites": [["La", "4i", 0.207, 0, 0.9063], ["La", "4i", 0.3017, 0, 0.405], ["La", "8j", 0.0401, 0.2567, 0.2422], ["Fe", "2a", 0, 0, 0], ["Pd", "4i", 0.1082, 0, 0.5571]]}}, "values": {"formation_energy_eV_per_atom": -0.187, "energy_above_hull_meV_per_atom": 137, "cohesive_energy_eV_per_atom": 4.22, "band_gap_eV": 0.0, "states_at_fermi_level_per_eV_per_atom": 0.9, "unenhanced_sommerfeld_coefficient_mJ_per_K2_per_mol_of_atoms": 2.12, "density_g_per_cm3": 6.35, "volume_Å3_per_atom": 32.78, "magnetic_order": "antiferromagnetic", "kind_of_order_is_decided_in_this_method": true, "net_moment_μB_per_formula_unit": 0.0, "dimensions_of_bonding": 3, "is_polar": false, "nearest_neighbours_Å": {"La–Fe": 2.6, "La–Pd": 2.8}, "neighbours": {"La1": "1 Pd at 2.88 Å, 1 Fe at 2.92 Å (Pd–La–Fe 80°) and 10 La at 3.83 to 4.02 Å", "La2": "1 Pd at 2.80 Å and 10 La at 3.76 to 4.14 Å [2 more Pd at 3.84 Å]", "La3": "1 Fe at 2.60 Å, 2 Pd at 3.11 and 3.12 Å and 10 La at 3.62 to 4.08 Å", "Fe": "6 La (4 at 2.60 and 2 at 2.92 Å) [octahedron, uneven bonds]", "Pd": "6 La at 2.80 to 3.12 Å and 1 Pd at 2.96 Å"}, "shortest_distances_of_other_pairs_Å": {"Fe–Pd": 3.73}, "lowest_mixture_of_other_formulas": [{"formula": "La7Pd3", "space_group": "P6_3mc", "share_of_atoms": 0.606, "formation_energy_eV_per_atom": -0.534, "structure_is_from": "the Materials Project"}, {"formula": "La", "share_of_atoms": 0.303}, {"formula": "Fe", "share_of_atoms": 0.091}], "energy_above_that_mixture_meV_per_atom": 137}, "notes_on_the_results": {"notes": ["The formation energy is relative to double hcp La, ferromagnetic bcc Fe and fcc Pd (ferromagnetic in r²SCAN, unlike the real metal; the moments lower that metal by about 10 meV per Pd atom)."]}, "run_times": {"relaxation_and_ground_state": ["The learned potential PET-OMat, first guess at the structure, which DFT may not use (11 atoms): 8 s on 4 vCPUs (AMD EPYC).", "r²SCAN single point, 2 runs (11 atoms): 47 s (144 k-points, light settings) and 58 s (36 k-points, spin-polarised) on 4 vCPUs (Intel Xeon).", "r²SCAN single point, 20 runs (spin-polarised): from 24 s (11 atoms, 120 k-points, light settings) to 3.3 min (22 atoms, 128 k-points) on 16 vCPUs, summing to 29 min.", "r²SCAN relaxation, 7 runs (spin-polarised): from 58 s (11 atoms, 120 k-points, 7 steps) to 5.0 min (22 atoms, 60 k-points, 11 steps) on 16 vCPUs, summing to 18 min.", "r²SCAN single point with band energies, 2 runs (22 atoms, 128 k-points, bands at 120 k-points, spin-polarised): 4.2 to 6.5 min each on 16 vCPUs (Intel Xeon).", "Together these used 15 vCPU-hours."]}}